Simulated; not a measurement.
{"formula": "Mn5PdS8", "space_group": "F-43m", "property": "electric field gradients and quadrupole couplings", "method": {"name": "r²SCAN", "program": "dft", "known_error": "In our tests on 74 crystals, none a known magnet or with a U, 83 quadrupole couplings lay typically 10% from the measured ones, but small ones can be far off, and in four salts with nearly degenerate d orbitals Fe's Mössbauer splittings were mostly 1.6 to 3 times too large."}, "notes": ["The gradients are for atoms at rest. Vzz is the tensor's principal value of largest size. A coupling is the size of eQVzz/h, for the isotope's tabulated quadrupole moment Q (Stone, IAEA, INDC(NDS)-0833, 2021). A site's number counts its element's sites in the structure's order.", "The gradients are those of the magnetic state, whose order, uneven filling of the orbitals or slight distortion can give a site a gradient or an asymmetry that the structure's symmetry forbids. Where it makes a site's atoms differ, the largest is given. An NQR line leaves out the hyperfine field of that order, which would split it.", "The remaining notes are on the crystal's structure and ground state.", "Without a U, r²SCAN can turn an insulating sulfide or selenide with moments into a metal, as r²SCAN did GaV₄S₈ in our tests, though most such metals had no gap in HSE06 either.", "r²SCAN can give a metal moments that are too large, or that the real one lacks, and can choose the wrong order.", "r²SCAN's large moments on Mn made several metals' volumes over 5% too large in our tests."], "caution": "Some of these results are doubtful; see the notes after them.", "values": {"sites": {"Mn1": {"Vzz_1e21_V_per_m2": 0.0}, "Mn2": {"Vzz_1e21_V_per_m2": -0.6, "asymmetry": 0.0, "Vzz_axis": "along ⟨111⟩", "isotope": "55Mn", "quadrupole_coupling_size_MHz": 4.8, "highest_NQR_line_MHz": 1.44}, "Pd": {"Vzz_1e21_V_per_m2": 0.0}, "S1": {"Vzz_1e21_V_per_m2": 1.51, "asymmetry": 0.0, "isotope": "33S", "quadrupole_coupling_size_MHz": 2.54, "highest_NQR_line_MHz": 1.27}, "S2": {"Vzz_1e21_V_per_m2": -1.3, "asymmetry": 0.0, "isotope": "33S", "quadrupole_coupling_size_MHz": 2.18, "highest_NQR_line_MHz": 1.09}}}, "structure": {"cell": {"a": 10.07}, "sites": [["Mn", "4a", 0, 0, 0], ["Mn", "16e", 0.6245, 0.6245, 0.6245], ["Pd", "4c", 0.25, 0.25, 0.25], ["S", "16e", 0.3852, 0.3852, 0.3852], ["S", "16e", 0.8655, 0.8655, 0.8655]], "relaxed_in": "r²SCAN", "starting_structure": "a calculated one from the Alexandria database"}, "ground_state": {"method": "r²SCAN", "program": "dft", "energy_above_hull_meV_per_atom": 36, "magnetic_order": "ferrimagnetic"}, "notes_on_the_results": {"notes": ["By Löwdin's projections, Mn2's d orbitals hold 5.36 electrons, and dxy + dx²−y² − (dxz + dyz)/2 − dz² is −0.02, with z along the axis of Vzz. These counts move charge from anions to cations, so they compare only between sites with like neighbours, and to about 0.03 electron. A positive imbalance makes Vzz more positive, but uneven p orbitals, which aren't counted, often outweigh it.", "At S1 and S2, a coarser mesh of k-points may change the gradient by up to a quarter, or by 0.04 × 10²¹ V/m² where it is small.", "The remaining notes are on the crystal's structure and ground state.", "The Mn ions lie on a symmetry axis and, by a rough count from the net moment, may have their d level partly filled, and no run started from a Jahn–Teller distortion that alternates from ion to ion. So r²SCAN could have missed a gap that needs such a distortion, or an order of the orbitals or charges."]}, "run_times": {"this_property": ["r²SCAN single point with electric field gradients (14 atoms, 9×9×9 k-mesh, spin-polarised): 31 s on 16 vCPUs (AMD EPYC).", "r²SCAN single point with electric field gradients (14 atoms, 7×7×7 k-mesh, spin-polarised): 75 s on 4 vCPUs (AMD EPYC).", "r²SCAN single point (14 atoms, 7×7×7 k-mesh, spin-polarised): 66 s on 4 vCPUs (AMD EPYC).", "Together these used 18 vCPU-minutes."]}}